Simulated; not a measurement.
{"formula": "Rb3In3RuO8", "space_group": "R-3m", "property": "magnetic ordering temperature, exchange couplings and magnons", "method": {"name": "r²SCAN fit to collinear orders' energies, with a classical Monte Carlo", "program": "The DFT code and UppASD 6.0.2", "known_error": "On insulators in our tests, it came within a quarter of the measured ordering temperature for 8 of 17, and was mostly too high."}, "notes": ["These values belong to the calculated collinear order, which may well not be the real one, and another order would have others.", "The couplings are from the energies of collinear orders, with the relaxed crystal held. 6 runs were made, in cells of up to 30 atoms. The k-meshes have 48 to 50 points.", "The model leaves out anisotropy, which can hold a collinear order against a small gain.", "The Curie–Weiss temperature is much rougher than an ordering temperature, and can have the wrong sign where couplings compete.", "A coupling's neighbours are the number of such pairs that an atom of its first site has, on average.", "With the same couplings, quantum spins S would have mean-field and Curie–Weiss temperatures (S + 1)/S times as large as these classical ones.", "The remaining notes are on the crystal's structure and ground state.", "r²SCAN can choose the wrong magnetic order, or give one to a crystal that really has none."], "caution": "Some of these results are doubtful; see the notes after them.", "structure": {"cell": {"a": 6.541, "c": 19.37}, "sites": [["Rb", "9d", 0.5, 0, 0.5], ["In", "9e", 0.5, 0, 0], ["Ru", "3a", 0, 0, 0], ["O", "6c", 0, 0, 0.2764], ["O", "18h", 0.155, 0.845, 0.0542]], "relaxed_in": "r²SCAN", "starting_structure": "a calculated one from the Alexandria database"}, "values": {"neel_temperature_K": null, "mean_field_temperature_K": null, "curie_weiss_temperature_K": -1.9, "model_keeps_the_order": false, "magnon_bandwidth_meV": null, "mean_spins_with_what_they_induce_μB": {"Ru": 2.0}, "chief_couplings": [{"pair": "Ru–Ru", "distance_Å": 6.54, "neighbours": 6, "spins": "67% opposed", "J_meV": -0.12}, {"pair": "Ru–Ru", "distance_Å": 7.48, "neighbours": 6, "spins": "33% opposed", "J_meV": 0.03}]}, "ground_state": {"method": "r²SCAN", "program": "dft", "energy_above_hull_meV_per_atom": 25, "magnetic_order": "antiferromagnetic", "kind_of_order_is_decided_in_this_method": false}, "notes_on_the_results": {"notes": ["They are fitted to E = −Σ J e·e over pairs of unit vectors, so a positive J favours parallel spins. There are 2 couplings, out to 7.5 Å, which take in those of longer bonds. The fit misses the energies by 0.00 meV per spin, where those energies span 0.61 meV per spin.", "All of one atom's couplings add up to: Ru +0.30 meV. In such a sum each counts as positive where it favours this order. In the model, parallel spins lie 0.40 meV per spin above this order, with the structure held.", "Cooled in UppASD, the model ends in a spiral or canted state, 0.03 meV per spin below this order. That gain is 16.1% of the cooled state's energy. In that state the Ru–Ru pairs at 6.54 Å that are parallel in this order have a mean cosine of −0.14, and the Ru–Ru pairs at 6.54 Å that are opposed in this order have a mean cosine of −0.65.", "In a classical Monte Carlo (UppASD) the cooled state orders at 0.49 K, against 1.4 K in mean field. Since that state isn't the collinear order that was calculated, neither of its temperatures is given as a value. In one direction the order has next to no stiffness, so the Monte Carlo's figure depends much on the shape of the sample that was simulated, and isn't given as a value.", "The remaining notes are on the crystal's structure and ground state.", "The magnetic order is undecided, since the lowest states are too close to rank with confidence.", "The gap depends on the order: in r²SCAN and on the same k-points, another state, with a net moment of 2.0 μB per formula unit, has a gap that is 0.07 eV narrower.", "Without a U, the gap in r²SCAN of a compound with moments on an open d shell can be several times too narrow.", "The ground state leaves out spin–orbit coupling, which is strong on Ru, and can change or remove the moments, and with them the order and any gap."]}, "run_times": {"this_property": ["r²SCAN single point, 6 runs (30 atoms, spin-polarised): from 11 s (49 k-points) to 43 s (48 k-points) on 16 vCPUs (Intel Xeon), summing to 2.4 min.", "UppASD, classical Heisenberg Monte Carlo temperature scan with the model's ground state (2 spins and 12 couplings per cell, supercells of some thousands of spins): 52 s on 16 vCPUs (AMD EPYC).", "Together these used 53 vCPU-minutes."]}}